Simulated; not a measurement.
{"material": "amorphous W₆₂Ta₂₇Ni₁₁", "nominal_atomic_percent": {"Ni": 11.0, "Ta": 27.0, "W": 62.0}, "how_its_cells_were_made": "The learned potential PET-MAD-S 1.6 cooled 6 melts of about 100 atoms (starting temperature 3000 to 3600 K) at 24 to 210 K/ps, with its pressure corrected to DFT's, to 45% of their starting temperature, and then to 300 K in a few ps. VASP, in r²SCAN at one k-point, without spin, then relaxed each glass's atoms and volume at 0 K. So fast a quench leaves more disorder than a real glass has, and the composition may really crystallise or unmix.", "cell": "Number 5 of 6. One cell's values scatter about the glass's.", "atoms_in_the_cell": {"Ni": 11, "Ta": 26, "W": 60}, "structure": {"method": "A learned potential's quench, relaxed in r²SCAN by VASP.", "cubic_cell_side_angstrom": 11.648, "positions_angstrom": {"Ni": [[2.53, 11.4, 3.65], [8.79, 8.94, 6.68], [6.68, 9.34, 2.78], [0.57, 4.71, 2.88], [3.79, 7.71, 6.5], [2.62, 6.56, 4.66], [3.22, 0.18, 6.12], [10.73, 10.01, 11.28], [6.88, 9.22, 0.21], [11.13, 8.98, 5.9], [7.56, 1.25, 9.52]], "Ta": [[7.62, 6.44, 7.26], [0.85, 5.69, 8.67], [4.66, 4.83, 0.51], [10.06, 0.58, 2.97], [7.19, 3.15, 7.56], [2.76, 3.36, 1.84], [0.15, 3.07, 9.76], [8.28, 1.55, 0.71], [0.32, 7.39, 3.84], [11.02, 6.53, 1.28], [8.15, 11.35, 7.63], [2.5, 8.83, 2.79], [6.14, 9.1, 6.61], [1.07, 1.11, 5.54], [3.58, 11.28, 10.77], [6.64, 5.45, 2.97], [8.3, 1.52, 5.24], [2.85, 3.82, 9.37], [8.42, 3.11, 2.94], [1.04, 10.45, 7.29], [2.27, 1.2, 8.54], [8.56, 10.84, 10.5], [10.85, 3.35, 1.2], [10.04, 2.14, 7.26], [4.89, 7.82, 4.14], [3.76, 10.31, 7.96]], "W": [[9.91, 6.84, 5.73], [1.4, 4.96, 11.57], [8.31, 4.77, 0.68], [10.79, 2.94, 4.44], [4.11, 2.36, 11.09], [9.66, 5.55, 3.32], [4.77, 10.69, 4.25], [10.14, 11.21, 5.86], [1.5, 10.9, 1.26], [6.09, 10.6, 9.12], [1.19, 10.52, 10.09], [11.13, 0.48, 9.07], [4.03, 2.93, 6.69], [11.19, 9.22, 1.85], [5.81, 0.61, 6.19], [3.02, 5.37, 6.96], [10.07, 7.18, 8.44], [1.17, 7.45, 6.61], [6.46, 6.66, 11.22], [3.39, 6.39, 10.37], [7.55, 7.41, 4.73], [3.96, 1.78, 4.15], [7.7, 8.53, 9.11], [5.8, 2.81, 1.89], [9.2, 7.82, 11.15], [5.1, 7.4, 8.49], [2.08, 3.69, 4.68], [6.01, 0.31, 11.6], [7.98, 5.44, 9.63], [10.45, 5.31, 10.61], [0.14, 5.18, 5.53], [1.62, 1.63, 11.47], [4.97, 7.44, 1.47], [6.17, 3.11, 4.75], [2.5, 9.39, 5.33], [6.65, 0.62, 3.03], [2.36, 8.44, 0.18], [1.01, 1.61, 2.71], [5.08, 1.51, 8.78], [8.58, 10.4, 1.54], [0.22, 7.81, 10.42], [8.08, 7.48, 1.83], [10.84, 0.78, 0.16], [5.35, 4.75, 8.94], [5.53, 5.62, 5.96], [4.25, 4.71, 3.76], [8.44, 4.47, 5.42], [2.57, 6.19, 2.01], [6.62, 3.25, 10.7], [0.32, 10.5, 4.02], [7.62, 10.53, 4.83], [10.37, 9.69, 8.64], [9.5, 9.01, 3.8], [3.79, 0.83, 1.73], [9.2, 2.92, 10.07], [9.98, 4.66, 7.84], [1.0, 3.27, 7.13], [2.32, 8.21, 8.8], [4.79, 8.89, 10.63], [4.62, 10.05, 1.56]]}}, "density": {"method": "The volume that VASP's r²SCAN gave after the learned potential's quench.", "known_error": "Against 31 measured amorphous metals it was 3% high on average, and its root-mean-square error in a change was 9%.", "g_per_cm3": 17.2}, "resistivity": {"method": "Calculated by the Kubo–Greenwood formula, in r²SCAN without spin, by our plane-wave PAW DFT code, at 500 eV on a shifted 3×3×3 mesh. The formula's delta function is broadened to a half-width of 0.1 eV at 1/e of its height. The conductivity is averaged over the axes. The structure is VASP's relaxed one, with no thermal motion, so the temperature enters only by the Fermi function. Spin–orbit coupling, localisation beyond the cell, and a real sample's impurities, voids and surfaces are left out.", "known_error": "It narrowly missed our bar on 93 measured amorphous metals with under 40% of Mn, Fe and Co. It was about 10% low on average, and the root-mean-square error of the logarithm was 26% (32% among films), against 53% for one constant. By a split made afterwards, the 71 that are based on transition metals give 21% against 28%, with 83% of clearly different pairs in the right order, where our bar is 85%. All ten that measure over 300 µΩ cm came out at 0.4 to 0.7 of that. Only one of the 93 held nitrogen, and none was a boride or phosphide of an early transition metal.", "cautions": ["Some of these results are doubtful; see the notes after them."], "at_300_k_microohm_cm": 145.0, "at_other_broadenings_microohm_cm": {"0.05 eV": 150.0, "0.2 eV": 141.0, "0.4 eV": 133.0}, "notes_on_the_results": {"cautions": ["In this cell, the program found no broadening at which the conductivity is level at 300 K.", "Among the checked alloys that were calculated at 100 to 200 µΩ cm, one constant did as well as this method (22%), so a small difference from another such alloy may not be real."]}}, "density_of_states": {"method": "Our sums over the same levels, in r²SCAN without spin, by our plane-wave PAW DFT code, each broadened by exp(−x²/s²) with s = 0.15 eV, and counting both spins.", "known_error": "It wasn't checked against measurements. A measured Sommerfeld coefficient is larger than the bare one, by the electrons' coupling to vibrations and spins.", "at_the_fermi_level_per_ev_and_atom": 0.74}, "run_times": ["r²SCAN ground state and Kubo–Greenwood sums in our DFT code (97 atoms): 334 s on 16 vCPUs (AMD EPYC)."]}